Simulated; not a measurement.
{"formula": "Y4Rh5In", "space_group": "P4/mmm", "property": "plasma frequency and Fermi velocity", "method": {"name": "r²SCAN", "program": "The DFT code and BoltzTraP2 26.3.1", "known_error": "In our tests on 28 metals, its plasma frequencies missed the measured ones by 13% in the median and were mostly too high, most of all in the magnets Fe and FeSn, at 1.7 and 2.6 times the measured."}, "notes": ["BoltzTraP2 interpolated the bands from 12948 irreducible k-points. The sums over the Fermi surface are at 300 K, without spin–orbit coupling. The plasma frequency is Drude's, unscreened. All electrons are taken to have one mean free path λ, which isn't calculated. Correlations that make electrons heavier are left out."], "structure": {"cell": {"a": 3.4, "c": 16.616}, "sites": [["Y", "2g", 0, 0, 0.1028], ["Y", "2g", 0, 0, 0.3084], ["Rh", "1c", 0.5, 0.5, 0], ["Rh", "2h", 0.5, 0.5, 0.2049], ["Rh", "2h", 0.5, 0.5, 0.4105], ["In", "1b", 0, 0, 0.5]], "relaxed_in": "r²SCAN", "starting_structure": "a calculated one from the Alexandria database"}, "values": {"plasma_frequency_eV": 3.43, "rms_fermi_velocity_1e5_m_per_s": 4.74, "resistivity_times_mean_free_path_1e-16_ohm_m2": 22.2, "lowest_plasma_frequency_eV": 3.38, "highest_plasma_frequency_eV": 3.53, "resistivity_times_mean_free_path_along_best_axis_1e-16_ohm_m2": 21.1, "resistivity_times_mean_free_path_along_worst_axis_1e-16_ohm_m2": 24.7}, "ground_state": {"method": "r²SCAN", "program": "dft", "energy_above_hull_meV_per_atom": 44, "magnetic_order": "none"}, "notes_on_the_results": {"notes": ["The plasma frequency is 3.38 eV in the ab plane and 3.53 along c, with a root mean square of 3.43. On their own k-mesh, these sums have 0.38 states per eV and atom at the Fermi level.", "The resistivity times λ is 21.1 × 10⁻¹⁶ Ω m² in the ab plane and 24.7 along c, with a harmonic mean of 22.2."]}, "run_times": {"this_property": ["r²SCAN single point with band energies (10 atoms, 256 k-points, bands at 56 k-points): 18 s on 4 vCPUs (AMD EPYC).", "r²SCAN single point with band energies, 26 runs (10 atoms, 256 k-points): from 8 s (bands at 128 k-points) to 34 s (bands at 1,177 k-points) on 16 vCPUs (AMD EPYC), summing to 10 min.", "BoltzTraP2, band interpolation and Boltzmann transport, 5 runs (10 atoms, 9 bands): from 7 s (56 irreducible k-points) to 30 s (1,810 irreducible k-points) on 4 vCPUs (AMD EPYC), summing to 68 s.", "BoltzTraP2, band interpolation and Boltzmann transport, 2 runs (10 atoms, 9 bands): 96 s (4,680 irreducible k-points) and 15 min (12,948 irreducible k-points) on 32 vCPUs (Intel Xeon).", "Together these used 12 vCPU-hours."]}}